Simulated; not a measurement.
{"formula": "Pt2RhTe6", "space_group": "C2/m", "property": "relaxed structure and formation energy", "method": {"name": "r²SCAN+rVV10", "program": "dft", "known_error": "On layered crystals in our tests, it missed measured formation enthalpies by 0.08 eV per atom and volumes by 1.9% on average. Its competing phases and elements may have used any of our builds. Put on one zero, their energies agreed within 0.13 meV per atom in nine of ten, but about one magnetic run in fifty ended in another state."}, "notes": ["The values with spin–orbit coupling rest on a further run, with no atom moved. All the others leave it out.", "The hull is built from a list of measured and predicted phases of these elements, in the same method. Most of those were relaxed by a learned potential and then loosely by DFT, which in a few left the potential's cell as it was.", "In our tests the cohesive energies of 22 transition metals missed by 0.4 eV per atom on average, and a compound carries its elements' errors in proportion.", "The states at the Fermi level are averaged over about 0.1 eV.", "A label such as Te1 counts that element's sites, in the structure's order.", "The formation energy is relative to fcc Pt, fcc Rh and trigonal Te."], "values": {"formation_energy_eV_per_atom": -0.404, "energy_above_hull_meV_per_atom": 56, "cohesive_energy_eV_per_atom": 4.08, "band_gap_eV": 0.0, "states_at_fermi_level_per_eV_per_atom": 0.35, "unenhanced_sommerfeld_coefficient_mJ_per_K2_per_mol_of_atoms": 0.83, "density_g_per_cm3": 8.68, "volume_Å3_per_atom": 26.76, "magnetic_order": "none", "formation_energy_with_spin_orbit_eV_per_atom": -0.396, "band_gap_with_spin_orbit_eV": 0.0, "states_at_fermi_level_with_spin_orbit_per_eV_per_atom": 0.25, "dimensions_of_bonding": 2, "is_polar": false, "nearest_neighbours_Å": {"Rh–Te": 2.64, "Pt–Te": 2.68}, "neighbours": {"Pt": "6 Te (5 at 2.68 and 1 at 2.69 Å) [PtTe₆ octahedron, angles 84 to 96°]", "Rh": "6 Te (2 at 2.64 and 4 at 2.66 Å) [RhTe₆ octahedron, angles 84 to 96°]", "Te1": "1 Rh at 2.64 Å and 2 Pt at 2.68 Å", "Te2": "3 Pt (2 at 2.68 and 1 at 2.69 Å)", "Te3": "2 Rh at 2.66 Å and 1 Pt at 2.68 Å"}, "shortest_distances_of_other_pairs_Å": {"Pt–Rh": 3.95, "Pt–Pt": 3.96, "Rh–Rh": 3.96}, "lowest_mixture_of_other_formulas": [{"formula": "Pt3RhTe8", "space_group": "C2/m", "share_of_atoms": 0.889, "formation_energy_eV_per_atom": -0.454, "structure_is_by_analogy": true}, {"formula": "RhTe2", "space_group": "C2/m", "share_of_atoms": 0.111, "formation_energy_eV_per_atom": -0.479, "structure_is_by_analogy": true}], "energy_above_that_mixture_meV_per_atom": 52}, "structure": {"cell": {"a": 12.018, "b": 3.959, "c": 10.987, "beta": 112.85}, "sites": [["Pt", "4i", 0.3338, 0, 0.6667], ["Rh", "2a", 0, 0, 0], ["Te", "4i", -0.0041, 0, 0.7582], ["Te", "4i", 0.3282, 0, 0.4197], ["Te", "4i", 0.3411, 0, 0.914]], "relaxed_in": "r²SCAN+rVV10", "before_relaxation": {"source": "a calculated one from the Alexandria database", "space_group": "C2/m", "cell": {"a": 11.956, "b": 4.099, "c": 11.886, "beta": 118.74}, "sites": [["Pt", "4i", 0.3348, 0, 0.6671], ["Rh", "2a", 0, 0, 0], ["Te", "4i", 0.0024, 0, 0.7773], ["Te", "4i", 0.3322, 0, 0.4384], ["Te", "4i", 0.3376, 0, 0.8954]]}}, "notes_on_the_results": {"notes": ["DFT reaches this structure both by itself and after a learned potential has taken the relaxation's first steps. No distortion of lower symmetry was looked for, except any that an order of spins or orbitals brings, so the crystal may be unstable against one.", "Through its 6 Te, Pt shares edges with 4 Pt and 2 Rh. Through its 6 Te, Rh shares edges with 4 Pt and 2 Rh.", "The strongest bonds, judged by their lengths, form layers, and the shortest contact between those is Te–Te at 3.81 Å.", "The crystal lies 56 meV per atom above another structure of this formula, one built by analogy with a form of Ni₂RhTe₆, in space group P-31m. That structure has a formation energy of −0.460 eV per atom and 24.7 Å³ per atom, and is listed with 9 atoms in its primitive cell. On its own mesh of k-points, that structure's gap is zero in r²SCAN+rVV10.", "The RhTe₂ in the mixture lies 24 meV per atom below a measured form, which is in space group Pa-3 (COD 4124648).", "No lower state came from starting with parallel spins."]}, "run_times": {"relaxation_and_ground_state": ["The learned potential PET-MAD, first guess at the structure, which DFT may not use (9 atoms): 8 s on 4 vCPUs (AMD EPYC).", "r²SCAN+rVV10 single point, 3 runs (9 atoms): from 15 s (150 k-points, light settings) to 21 s (40 k-points, spin-polarised) on 4 vCPUs (Intel Xeon), summing to 54 s.", "r²SCAN+rVV10 single point, 2 runs (9 atoms, 150 k-points, spin-polarised, light settings): 10 to 17 s each on 16 vCPUs.", "r²SCAN+rVV10 relaxation, 4 runs (9 atoms): from 12 s (100 k-points, 5 steps) to 34 s (432 k-points, 7 steps) on 16 vCPUs (AMD EPYC), summing to 80 s.", "r²SCAN+rVV10 single point with band energies (9 atoms, 180 k-points, bands at 282 k-points): 33 s on 16 vCPUs (Intel Xeon).", "r²SCAN+rVV10 single point with density of states (9 atoms, 108 k-points, 864-point k-mesh for the density of states): 16 s on 16 vCPUs (AMD EPYC).", "r²SCAN+rVV10+SOC single point with density of states (9 atoms, 108 k-points, 864-point k-mesh for the density of states): 35 s on 16 vCPUs (AMD EPYC).", "Together these used 55 vCPU-minutes."]}}